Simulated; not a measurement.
{"material": "amorphous SiO₂/largely crystalline HfO₂ with an oxide layer of 50% La and 50% Th", "family": "dipole layers between amorphous silica and largely crystalline hafnia", "design": {"dopant": "Th", "codopant": "La", "share": 50}, "added_cations_1e14_per_cm2": {"La": 3.63, "Th": 3.63}, "method": "Learned potentials made this structure. NEP89 quenched the two films, and PET-MAD relaxed them, and then, with every mass set to 25 u, melted the middle of the stack at 5000 K, held it at 3200 K for 4.5 ps, cooled it to 1400 K in 9 ps and then to 100 K, and relaxed it. r²SCAN at 500 eV (PAW, Γ point, dipole correction) then relaxed it for up to 12 steps, towards 0.12 eV/Å. Atoms tagged 0 stayed where the potentials put them, and those tagged 2 moved as one body. The undoped stacks' and crystalline oxides' values were calculated beforehand in the DFT code, with the same PAW files. A threshold shift is the vacuum step of a blank, which is the same stack with a layer of HfO₂, less this stack's.", "check_against_measurements": "This method missed its check: for six elements, differences between mean shifts were 0.32 V off, where 0.25 was allowed and predicting no change gives 0.44. That supports a large change's direction, and not its size. The other quantities are unchecked. No measured shift was compared for Th.", "limits": "There is no silicon channel, gate metal or fixed charge, and the layer was put at the interface by hand. The potentials have no explicit long-range electrostatics. PET-MAD's energies favour large dipoles more than r²SCAN's do, so it probably exaggerates differences between layers. The slab's free faces can set its gap. The melt's height is fixed by an assumed volume for each oxide, which the added thickness mostly repeats.", "note": "This is one small glass. Its step scatters from glass to glass by 0.6 to 1.2 V, depending on the layer, so only the mean of many is a prediction. A state's shares are as the DFT code divides it among the atoms, and another division would give other shares.", "zero_of_the_shifts": "The blank only adds HfO₂ to HfO₂, which should shift nothing, yet its vacuum step lies 0.26 ± 0.05 V from that of the stack with no layer, for an unknown cause. So the zero of these shifts is unsure by about that much, and those from the blank were mostly more negative than the measured ones.", "threshold_shift_of_all_cells_V": {"mean": -0.472, "standard_error": 0.069, "cells": 128, "mean_from_the_stack_with_no_layer": -0.207}, "r2SCAN": {"vacuum_step_hafnia_less_silica_eV": -1.389, "slab_gap_eV": 3.918, "highest_filled_state_shares": {"Si": 0.0, "O": 0.94, "Hf": 0.02, "La": 0.02, "Th": 0.02}, "lowest_empty_state_shares": {"Si": 0.0, "O": 0.39, "Hf": 0.61, "La": 0.0, "Th": 0.0}, "threshold_shift_V": -0.464, "largest_force_left_eV_per_angstrom": 0.111, "dopants": {"La": {"effective_coordination_number": 6.28, "oxygen_bond_angstrom": 2.505, "share_of_its_oxygens_on_Si": 0.68, "share_of_its_oxygens_on_Hf": 0.32}, "Th": {"effective_coordination_number": 6.23, "oxygen_bond_angstrom": 2.369, "share_of_its_oxygens_on_Si": 0.24, "share_of_its_oxygens_on_Hf": 0.72}}, "Si_O_Si_bridges": 40, "oxygens_on_one_Si": 15, "O_O_bonds": 0}, "structure_from_the_learned_potentials": {"cell_angstrom": [10.5, 10.5, 29.0], "elements": "Si Si Si O O O O O Si O O O O O O O O O Si O Si O O O Si O O O O O Si O Si O O Si Si O Si Si Si O O O Si O O O Si O O Si O Si Si O O O O O O O O Si O O O Si Si O Si Si Hf O O Hf Hf O Hf O O O O O O Hf O Hf O Hf Hf O O Hf Hf O O O O Hf O O Hf O O O O Hf Hf Hf O Hf O O O O O Hf O O O O O Hf O Hf Hf O Hf O O O Hf O Hf O O O O O Hf O O O La O O O La O O Th Th Th O O O O La O La Th O O O O", "tags": "1010001100100101101101001010101101011000111101100110110100011001010110001221222122211212222212121222111211211122111121211121212211112222212111211111111111111111111111", "positions_angstrom": [[3.656, 9.205, 12.784], [5.356, 6.507, 5.657], [5.614, 1.48, 8.959], [4.18, 5.397, 5.496], [1.628, 4.806, 5.425], [1.114, 8.47, 7.591], [5.247, 2.332, 10.266], [5.018, 3.656, 12.293], [8.049, 5.33, 5.869], [6.78, 2.412, 8.322], [4.788, 8.468, 13.678], [6.089, 2.103, 5.805], [2.906, 4.525, 7.72], [0.972, 0.674, 15.215], [0.042, 10.028, 5.792], [7.485, 3.707, 11.202], [2.421, 4.1, 11.79], [6.75, 5.894, 5.064], [2.979, 5.568, 8.949], [4.4, 9.847, 11.464], [1.043, 8.726, 5.999], [5.377, 8.064, 9.626], [2.514, 9.02, 5.44], [9.442, 9.755, 8.125], [0.076, 1.792, 9.287], [4.476, 9.098, 7.343], [2.264, 8.627, 12.122], [7.927, 3.803, 6.377], [1.109, 0.606, 12.095], [8.487, 1.21, 6.574], [8.617, 4.848, 10.974], [1.067, 2.949, 9.776], [0.017, 8.71, 8.749], [8.151, 6.205, 11.68], [3.513, 2.834, 5.783], [1.786, 9.771, 15.104], [7.924, 9.077, 15.601], [0.571, 7.324, 5.339], [4.574, 1.642, 6.156], [4.758, 7.742, 8.177], [6.185, 2.752, 11.55], [9.4, 1.322, 10.149], [6.089, 0.03, 9.507], [6.806, 8.319, 16.514], [0.358, 5.767, 5.778], [10.216, 4.52, 11.509], [0.819, 9.401, 9.981], [5.62, 6.753, 7.24], [9.351, 6.058, 8.303], [1.57, 5.527, 9.796], [8.896, 4.927, 9.36], [4.083, 9.208, 5.762], [4.093, 5.067, 10.034], [1.142, 4.276, 10.744], [9.804, 0.37, 6.996], [9.708, 7.383, 9.148], [4.896, 7.964, 5.038], [0.142, 5.61, 7.398], [4.504, 1.344, 7.761], [6.852, 8.932, 11.621], [1.166, 4.515, 14.371], [0.369, 1.413, 7.701], [4.37, 0.25, 5.339], [3.99, 4.764, 11.642], [9.456, 5.36, 5.042], [10.117, 8.874, 12.223], [3.315, 7.041, 8.344], [0.965, 9.566, 11.63], [5.696, 9.364, 10.58], [8.207, 6.273, 7.189], [3.06, 4.377, 6.097], [7.349, 2.369, 6.786], [6.388, 7.793, 18.477], [9.843, 5.252, 23.906], [6.346, 8.058, 23.961], [7.928, 10.336, 19.837], [1.096, 9.21, 23.53], [9.845, 0.002, 23.907], [8.093, 3.959, 23.535], [6.073, 5.697, 15.307], [1.095, 7.74, 22.14], [1.093, 5.215, 21.948], [2.843, 5.252, 23.901], [1.385, 0.981, 18.22], [4.096, 2.249, 15.094], [2.845, 1.376, 22.431], [0.673, 8.75, 18.61], [8.097, 9.209, 23.535], [6.341, 2.809, 23.962], [6.344, 1.373, 22.437], [1.094, 3.96, 23.53], [8.092, 2.488, 22.148], [8.368, 8.552, 18.977], [2.845, 6.626, 22.432], [7.996, 5.13, 19.833], [4.603, 10.465, 21.949], [6.226, 9.154, 20.035], [2.845, 8.062, 23.957], [4.6, 5.216, 21.95], [4.595, 3.959, 23.532], [4.613, 1.265, 18.197], [0.682, 3.402, 19.028], [9.73, 7.616, 17.766], [8.095, 7.739, 22.146], [2.821, 5.958, 16.29], [0.921, 6.181, 18.116], [8.094, 5.212, 21.951], [4.579, 5.143, 19.803], [8.042, 5.055, 16.053], [2.77, 2.525, 18.62], [4.597, 7.74, 22.143], [9.842, 1.373, 22.434], [2.836, 6.424, 20.198], [7.75, 0.942, 18.14], [2.906, 3.938, 20.051], [6.244, 3.956, 20.024], [8.094, 10.463, 21.952], [1.003, 4.918, 16.242], [6.344, 5.25, 23.909], [9.807, 6.058, 20.268], [7.959, 6.15, 17.985], [2.876, 1.162, 20.299], [1.093, 10.465, 21.948], [1.258, 10.283, 19.804], [9.848, 8.061, 23.958], [4.599, 10.336, 19.72], [4.598, 9.21, 23.532], [1.092, 2.488, 22.14], [1.171, 5.152, 19.861], [2.798, 9.492, 16.367], [6.333, 1.196, 20.287], [6.405, 6.458, 20.258], [6.346, 6.623, 22.436], [4.595, 2.49, 22.142], [9.844, 6.624, 22.433], [6.345, 10.5, 23.91], [2.846, 0.002, 23.9], [9.664, 3.741, 16.404], [2.842, 2.812, 23.956], [8.144, 8.269, 14.159], [6.402, 2.57, 18.555], [2.956, 9.154, 19.798], [9.845, 2.811, 23.959], [8.301, 5.442, 14.163], [4.942, 0.077, 15.822], [9.829, 0.695, 20.101], [4.83, 9.104, 17.991], [6.716, 1.508, 12.379], [10.197, 6.88, 13.613], [4.822, 6.438, 18.227], [6.747, 3.511, 16.749], [9.859, 2.008, 17.772], [2.849, 7.735, 17.892], [6.461, 6.806, 13.245], [7.316, 10.493, 15.074], [3.047, 10.269, 13.952], [9.844, 6.349, 16.089], [1.054, 8.413, 14.728], [8.311, 10.427, 12.631], [2.174, 3.351, 16.839], [1.982, 2.177, 13.811], [4.46, 4.315, 15.972], [4.53, 3.744, 18.189], [8.404, 3.366, 18.977], [4.4, 6.058, 12.477], [9.304, 9.08, 16.454]]}, "structure_after_r2SCAN": {"cell_angstrom": [10.5, 10.5, 29.0], "elements": "Si Si Si O O O O O Si O O O O O O O O O Si O Si O O O Si O O O O O Si O Si O O Si Si O Si Si Si O O O Si O O O Si O O Si O Si Si O O O O O O O O Si O O O Si Si O Si Si Hf O O Hf Hf O Hf O O O O O O Hf O Hf O Hf Hf O O Hf Hf O O O O Hf O O Hf O O O O Hf Hf Hf O Hf O O O O O Hf O O O O O Hf O Hf Hf O Hf O O O Hf O Hf O O O O O Hf O O O La O O O La O O Th Th Th O O O O La O La Th O O O O", "tags": "1010001100100101101101001010101101011000111101100110110100011001010110001221222122211212222212121222111211211122111121211121212211112222212111211111111111111111111111", "positions_angstrom": [[3.597, 9.217, 12.679], [5.356, 6.507, 5.657], [5.592, 1.521, 8.958], [4.18, 5.397, 5.496], [1.628, 4.806, 5.425], [1.114, 8.47, 7.591], [5.182, 2.394, 10.239], [5.075, 3.813, 12.25], [8.049, 5.33, 5.869], [6.78, 2.412, 8.322], [4.754, 8.575, 13.604], [6.089, 2.103, 5.805], [2.906, 4.525, 7.72], [0.69, 0.579, 14.931], [0.042, 10.028, 5.792], [7.484, 3.698, 11.116], [2.412, 4.069, 11.725], [6.75, 5.894, 5.064], [2.973, 5.578, 8.939], [4.333, 9.878, 11.365], [1.043, 8.726, 5.999], [5.373, 8.078, 9.618], [2.514, 9.02, 5.44], [9.442, 9.755, 8.125], [0.073, 1.793, 9.282], [4.476, 9.098, 7.343], [2.24, 8.581, 12.023], [7.927, 3.803, 6.377], [1.171, 0.655, 11.894], [8.487, 1.21, 6.574], [8.59, 4.852, 10.876], [1.033, 2.972, 9.749], [0.017, 8.71, 8.749], [8.074, 6.274, 11.372], [3.513, 2.834, 5.783], [1.682, 9.79, 14.979], [7.96, 9.123, 15.261], [0.571, 7.324, 5.339], [4.574, 1.642, 6.156], [4.758, 7.742, 8.177], [6.156, 2.81, 11.503], [9.389, 1.313, 10.134], [6.09, 0.078, 9.49], [6.726, 8.529, 16.13], [0.358, 5.767, 5.778], [10.184, 4.563, 11.451], [0.851, 9.418, 9.92], [5.62, 6.753, 7.24], [9.351, 6.058, 8.303], [1.562, 5.55, 9.779], [8.931, 4.85, 9.274], [4.083, 9.208, 5.762], [4.098, 5.123, 10.03], [1.116, 4.297, 10.709], [9.804, 0.37, 6.996], [9.714, 7.378, 9.153], [4.896, 7.964, 5.038], [0.142, 5.61, 7.398], [4.504, 1.344, 7.761], [6.822, 8.994, 11.555], [1.028, 4.801, 14.053], [0.369, 1.413, 7.701], [4.37, 0.25, 5.339], [3.933, 4.828, 11.63], [9.456, 5.36, 5.042], [10.166, 8.952, 12.192], [3.315, 7.041, 8.344], [0.997, 9.594, 11.546], [5.66, 9.41, 10.532], [8.207, 6.273, 7.189], [3.06, 4.377, 6.097], [7.349, 2.369, 6.786], [6.278, 7.783, 18.024], [9.712, 5.227, 23.367], [6.216, 8.034, 23.423], [7.811, 10.311, 19.328], [0.966, 9.185, 22.992], [9.714, -0.024, 23.368], [7.963, 3.934, 22.996], [6.098, 5.781, 14.986], [0.964, 7.715, 21.601], [0.963, 5.19, 21.409], [2.713, 5.227, 23.363], [1.191, 1.025, 17.752], [4.139, 2.196, 14.578], [2.714, 1.351, 21.893], [0.567, 8.72, 18.206], [7.966, 9.184, 22.996], [6.211, 2.784, 23.424], [6.213, 1.348, 21.898], [0.964, 3.935, 22.991], [7.962, 2.463, 21.61], [8.263, 8.495, 18.586], [2.715, 6.601, 21.893], [7.863, 5.077, 19.298], [4.472, 10.44, 21.41], [6.106, 9.142, 19.574], [2.715, 8.037, 23.418], [4.47, 5.191, 21.411], [4.464, 3.934, 22.993], [4.519, 1.254, 17.672], [0.65, 3.599, 18.076], [9.64, 7.534, 17.426], [7.965, 7.714, 21.607], [2.794, 5.765, 16.008], [0.873, 6.241, 17.638], [7.963, 5.187, 21.413], [4.451, 5.111, 19.256], [7.99, 4.957, 15.604], [2.658, 2.496, 18.006], [4.467, 7.715, 21.605], [9.712, 1.348, 21.896], [2.71, 6.387, 19.678], [7.598, 0.881, 17.609], [2.752, 3.888, 19.475], [6.121, 3.926, 19.485], [7.963, 10.438, 21.413], [0.941, 4.806, 15.972], [6.214, 5.225, 23.37], [9.687, 6.038, 19.692], [7.785, 6.131, 17.514], [2.766, 1.174, 19.747], [0.962, 10.44, 21.409], [1.138, 10.278, 19.298], [9.717, 8.036, 23.419], [4.476, 10.318, 19.203], [4.468, 9.185, 22.994], [0.962, 2.464, 21.602], [1.078, 5.139, 19.322], [2.731, 9.793, 16.223], [6.215, 1.188, 19.764], [6.282, 6.414, 19.763], [6.216, 6.598, 21.897], [4.465, 2.465, 21.604], [9.713, 6.599, 21.895], [6.215, 10.475, 23.372], [2.716, -0.023, 23.362], [9.573, 3.558, 15.747], [2.712, 2.787, 23.417], [8.138, 8.195, 13.916], [6.274, 2.54, 18.028], [2.839, 9.153, 19.305], [9.714, 2.786, 23.42], [8.258, 5.371, 13.737], [4.981, 0.042, 15.417], [9.693, 0.703, 19.593], [4.728, 9.069, 17.535], [6.636, 1.556, 12.327], [10.255, 6.808, 13.432], [4.717, 6.452, 17.762], [6.615, 3.419, 16.193], [9.69, 1.866, 17.096], [2.75, 7.744, 17.363], [6.473, 6.867, 12.99], [7.554, 10.585, 14.696], [2.9, 10.267, 13.793], [9.712, 6.216, 15.779], [1.19, 8.271, 14.846], [8.376, 10.57, 12.367], [2.153, 3.108, 16.059], [1.948, 2.153, 13.672], [4.454, 4.304, 15.395], [4.41, 3.731, 17.636], [8.303, 3.354, 18.367], [4.206, 6.099, 12.536], [9.298, 9.046, 16.156]]}, "run_times": ["melt and quench of 2 cells with the learned potential PET-MAD, 64 runs (166 atoms): 2,621 to 6,286 s each on 4 vCPUs (AMD EPYC, Intel Xeon).", "r²SCAN relaxation, 128 runs (166 atoms): 142 to 2,035 s each on 16 vCPUs (AMD EPYC, Intel Xeon).", "HSE06 single point, 4 runs (166 atoms): 445 to 639 s each on 16 vCPUs (AMD EPYC)."]}